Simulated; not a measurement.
{"formula": "Rh2SnAs", "space_group": "P2_1/m", "property": "optical response and colour of a metal", "method": {"name": "r²SCAN", "program": "dft", "known_error": "In our tests on 21 metals, its reflectance near 633 nm missed the measured one by 4 percentage points in the median, but by 19 to 28 in copper, TiN and AuAl₂, and in an earlier test by 38 in VN."}, "notes": ["The spectrum is that of independent particles, without local fields or spin–orbit coupling. The free electrons' damping isn't calculated, but taken as 0.1 eV. The transitions between bands are smeared by 0.1 eV, and their lifetimes, which would smooth peaks and dips, are left out.", "A reflectance is a flat surface's at normal incidence, and the colour is that of its mirror reflection in daylight. They and ε are means over polarisations. The film is free-standing and has that mean ε, and the sunlight is AM1.5G. The sphere is far smaller than the wavelength, and a value for a range is a mean over photon energy.", "The lowest plasmon is taken as the first energy at which ε₁ rises through zero with an ε₂ under 2, or under 5 if that zero is sharp. The strongest peak of energy loss can lie far higher. Over 8 eV ε₁ often grazes zero, so the plasmon can be many eV wide, and another zero could have counted. Its energy hasn't been tested against measurement."], "values": {"unscreened_plasma_energy_of_free_electrons_eV": 3.54, "least_unscreened_plasma_energy_over_polarisations_eV": 2.5, "polarisation_of_plasmon_and_onset": "in the direction in which the crystal conducts best", "lowest_plasmon_eV": 19.04, "interband_onset_eV": null, "reflectance_percent": {"450 nm": 49, "550 nm": 53, "633 nm": 55, "650 nm": 54}, "permittivity_at_633_nm": {"ε1": 5.1, "ε2": 22}, "interband_ε2": {"0.5 eV": 16, "0.75 eV": 27, "1 eV": 25, "1.25 eV": 27, "1.5 eV": 25, "2 eV": 22, "3 eV": 13, "5 eV": 12}, "colour_CIELAB": {"L*": 78, "a*": -1, "b*": 4, "C*": 4}, "sunlight_absorbed_by_an_opaque_piece_percent": 47, "daylight_through_a_10_nm_film_percent": 23, "width_of_hyperbolic_range_eV": 0.0, "absorption_of_a_small_sphere_in_water_um2_per_um3": {"400 to 700 nm": 14, "700 to 1350 nm": 3.6}, "mean_interband_ε2_from_800_to_2500_nm": 25}, "structure": {"cell": {"a": 5.66, "b": 3.723, "c": 6.484, "beta": 90.1}, "sites": [["Rh", "2e", 0.002, 0.25, 0.2377], ["Rh", "2e", 0.494, 0.25, 0.3157], ["Sn", "2e", 0.2985, 0.25, 0.9205], ["As", "2e", 0.7933, 0.25, 0.5843]], "relaxed_in": "r²SCAN", "starting_structure": "a calculated one from the Open Quantum Materials Database"}, "ground_state": {"method": "r²SCAN", "program": "dft", "energy_above_hull_meV_per_atom": 31, "magnetic_order": "none"}, "notes_on_the_results": {"notes": ["The free electrons' plasma energy is 3.54 eV (4.7 along b, 3.0 at 25° from c and 2.5 at 24° from a). The plasmon is given for light polarised in the direction in which the crystal conducts best. That polarisation's ε₁ first rises through zero at 0.66 eV, but with an ε₂ of 41 that is too damped to count as a plasmon. The lowest zero that is sharp, or has little loss, is the plasmon at 19.04 eV.", "Up to 8 eV, the mean ε₂ of the transitions between bands has a local peak of 28 at 0.8 eV. For light polarised in the direction in which the crystal conducts best, the ε₂ of the transitions between bands is already over 1 at 0.3 eV, the lowest energy that is looked at, so no onset is given. A clear window, in which it stays under 1 just above the plasmon, is looked for only where the plasmon lies under 5 eV.", "At 633 nm, by axis, ε is −4.4 + 20i along b, 2.3 + 31i at 12° from c and 17 + 16i at 12° from a. Depending on the polarisation, the reflectance runs from 46 to 59%, a contrast of 13 points.", "The absorption of a small sphere of it in water has no strong, clear peak between 0.5 and 5 eV, but rises to 40 μm² per μm³ by 5 eV. The sphere's plasmon needs ε₁ near −3.5 and a small ε₂.", "From 1.25 eV to 3.05 eV, ε₁ is negative for one polarisation and positive for another, and that is the widest of several such stretches. But to count as hyperbolic it has to be larger in size than ε₂ in both, and no such range is 0.05 eV wide. Within that stretch it comes nearest at 1.56 eV, where ε is −7.9 + 27i along b and 18 + 16i at 24° from a.", "The remaining notes are on the crystal's structure and ground state.", "The crystal lies 31 meV per atom above another structure of this formula, one from Alexandria in space group P2_1/c."]}, "run_times": {"this_property": ["r²SCAN single point with independent-particle optics (8 atoms, 432 k-points, 216-point k-mesh for the optics, 125 bands, k·p interpolation between the k-points): 83 s on 4 vCPUs (AMD EPYC)."]}}